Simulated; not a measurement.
{"material": "amorphous As₃₈Te₆₂", "family": "selector and phase-change alloys", "design": {"base": "Te", "second": "As", "second_percent": 38, "third": null, "third_percent": 0, "fourth": null, "fourth_percent": 0}, "nominal_atomic_percent": {"As": 38.0, "Te": 62.0}, "method": "One cell of this glass, which learned potentials quenched from the melt and DFT then relaxed. One cell's values scatter about the glass's. The melts were cooled under a load, which was chosen to bring six trial glasses near their measured densities. So fast a quench leaves more disorder than a real glass has, and the composition may really crystallise or unmix. VASP then calculated the cells in r²SCAN+rVV10 at one k-point, without spin. A cell counts as relaxed if no force is over 0.15 eV/Å. A learned potential proposes how the ions follow a strain or a field, and directions in which it slides are pinned. That can leave one cell's modulus a fifth too high. The moduli are Voigt's averages, an upper bound. Neighbours are counted within 0.4 Å of the sum of their covalent radii but not across four-membered rings, and their means are over the atoms. The mean bond length averages each kind of bond's median. The formation energy is from the elements' crystals and molecules, whose runs had their own cutoff and k-meshes, with no correction. The electrons' responses are plain r²SCAN's. The spectrum is of independent electrons on a finer mesh, with the empty bands raised by HSE06's shift. Tauc's line is fitted where α is 100,000 to 400,000 per cm. The index is at 1550 nm, from that spectrum alone. The index leaves out the defects' absorption, below the Tauc gap or under 0.25 eV in r²SCAN. A nearly gapless cell's index can be a fifth from the others'.", "check_against_measurements": {"summary": "Against measurements on chalcogenide films and glasses, this method's mean error, and its root-mean-square error in a change, were: density 3% low and 4% (32 cases, and 1 with no value); Young's modulus 14% low and 20% (32 cases); index 7% high and 11% (18 cases); dielectric constant κ 4% high and 24% (8 cases, and 2 with no value); Tauc gap 22% low and 29% (27 cases). Over amorphous materials of all sorts, they were 1% high and 2% for 50 bond lengths, and 1% high and 13% for 53 coordination numbers. Between like materials the Tauc gap did no better than predicting no change. There were too few cases to judge dielectric constant κ. No formation energy or thermal conductivity was compared.", "properties": {"density": {"bar": "met", "least_change_taken_as_resolved": "10%"}, "Young's modulus": {"bar": "missed, with an error in a change of 20%, against a bar of 13% and 44% for predicting no change", "least_change_taken_as_resolved": "22%"}, "refractive index": {"bar": "missed, with an error in a change of 11%, against a bar of 3.5% and 22% for predicting no change", "least_change_taken_as_resolved": "13%"}, "mean bond length": {"bar": "missed, with an error in a change of 2.7% among films, against a bar of 2% and 22% for predicting no change", "least_change_taken_as_resolved": "4%"}, "mean coordination number": {"bar": "missed, with an error in a change of 13% (15% among films), against a bar of 10% and 69% for predicting no change", "least_change_taken_as_resolved": "17%"}}, "failed": {"Tauc gap, between like materials": "an error in a change of 29%, against a bar of 9% and 24% for predicting no change"}}, "atoms_in_the_cell": {"As": 38, "Te": 62}, "density_g_per_cm3": 5.448, "youngs_modulus_gpa": 20.64, "mean_coordination": 2.5, "mean_bond_length_angstrom": 2.692, "formation_energy_ev_per_atom": 0.121, "refractive_index": 4.614, "tauc_gap_ev": 0.694, "bulk_modulus_gpa": 17.271, "shear_modulus_gpa": 7.933, "hse06_gap_between_levels_at_gamma_ev": 0.763, "failures": ["It gave no response to a field. The electrons didn't reach self-consistency."], "structure_from_the_learned_potential": {"cubic_cell_side_angstrom": 14.642, "positions_angstrom": {"As": [[10.665, 11.458, 8.049], [8.871, 11.524, 12.078], [4.982, 10.764, 3.208], [2.824, 5.827, 8.86], [10.498, 6.209, 9.084], [7.337, 5.427, 4.304], [12.627, 9.379, 2.753], [9.806, 5.247, 4.527], [3.4, 14.301, 9.384], [1.301, 10.083, 2.035], [5.309, 13.052, 4.097], [13.513, 0.351, 5.404], [11.057, 12.235, 14.551], [12.722, 5.185, 9.296], [13.727, 8.947, 14.325], [6.016, 4.268, 13.635], [8.811, 0.293, 4.029], [6.897, 11.947, 13.497], [9.639, 0.754, 6.342], [0.308, 5.883, 7.076], [10.065, 6.756, 2.631], [13.977, 6.79, 10.641], [7.061, 7.538, 3.046], [3.788, 13.071, 6.097], [2.468, 1.869, 10.111], [13.653, 11.952, 5.362], [7.549, 4.435, 11.677], [2.652, 3.831, 4.515], [2.847, 10.059, 0.07], [0.398, 0.157, 7.413], [4.692, 4.01, 5.922], [14.625, 2.003, 3.942], [0.384, 1.18, 11.259], [8.857, 9.088, 12.336], [3.525, 3.514, 8.1], [4.196, 2.22, 11.894], [7.619, 10.931, 0.965], [7.453, 3.881, 2.299]], "Te": [[10.811, 7.536, 6.806], [14.218, 8.282, 8.491], [6.803, 1.782, 14.29], [9.577, 9.273, 0.234], [11.019, 12.209, 5.533], [1.27, 6.775, 1.631], [3.876, 12.448, 0.857], [1.632, 9.695, 10.478], [6.512, 9.278, 4.993], [7.816, 5.743, 0.164], [14.321, 12.287, 7.919], [4.927, 8.368, 0.099], [10.092, 3.333, 2.693], [6.621, 1.699, 4.062], [11.884, 14.64, 13.66], [12.016, 3.862, 11.442], [9.281, 2.683, 12.786], [4.396, 6.38, 10.886], [4.437, 4.24, 2.057], [11.815, 2.212, 6.028], [13.556, 1.616, 9.068], [13.477, 3.291, 0.279], [0.438, 13.229, 11.12], [12.675, 6.427, 2.364], [9.819, 3.572, 9.037], [12.914, 5.477, 5.503], [13.879, 9.341, 5.071], [8.816, 13.293, 0.864], [8.956, 9.463, 7.74], [12.534, 12.242, 2.142], [7.77, 12.521, 4.714], [1.24, 4.897, 10.807], [2.642, 10.284, 4.269], [3.078, 11.727, 11.647], [11.159, 8.71, 11.085], [1.286, 7.621, 13.636], [10.157, 9.209, 3.691], [5.003, 14.404, 11.497], [2.444, 1.053, 4.007], [1.051, 12.643, 1.321], [13.491, 0.988, 1.792], [7.126, 6.166, 7.578], [7.193, 11.595, 10.07], [8.698, 13.241, 8.36], [6.433, 7.823, 9.664], [8.887, 0.686, 10.764], [4.541, 6.601, 6.312], [6.094, 2.956, 10.042], [1.567, 3.812, 0.502], [4.976, 0.422, 7.386], [1.8, 6.737, 5.099], [12.997, 10.433, 12.28], [8.171, 2.873, 6.84], [1.231, 3.175, 6.8], [11.431, 14.114, 11.029], [4.485, 1.288, 1.428], [4.448, 7.11, 2.653], [2.67, 9.47, 7.84], [5.383, 10.004, 12.232], [4.826, 11.183, 7.617], [12.123, 6.887, 14.203], [2.335, 1.183, 14.252]]}}, "structure_relaxed_by_dft": {"cubic_cell_side_angstrom": 14.856, "positions_angstrom": {"As": [[10.809, 11.642, 8.152], [8.906, 11.924, 12.449], [4.798, 11.334, 3.225], [2.585, 6.335, 9.152], [10.343, 6.356, 9.254], [7.448, 5.309, 4.053], [12.82, 9.402, 2.855], [9.916, 5.135, 4.497], [3.565, 14.696, 9.595], [1.314, 9.94, 2.148], [5.156, 13.528, 4.329], [13.828, 0.43, 5.358], [10.993, 12.16, 0.006], [12.66, 5.463, 9.424], [13.979, 8.936, 14.609], [6.3, 4.042, 13.614], [8.788, 0.226, 4.106], [6.897, 12.023, 13.888], [9.766, 0.783, 6.36], [0.44, 6.07, 6.8], [10.481, 6.596, 2.621], [13.943, 6.938, 10.954], [7.203, 7.485, 2.911], [3.724, 13.36, 6.355], [2.513, 2.001, 10.31], [13.632, 12.208, 5.368], [7.851, 4.087, 11.675], [2.832, 4.141, 4.463], [2.804, 10.243, 0.105], [0.42, 0.187, 7.385], [4.834, 4.461, 5.981], [0.169, 2.159, 4.004], [0.312, 1.271, 11.212], [9.045, 9.462, 12.36], [3.628, 4.179, 8.187], [3.781, 2.165, 12.465], [7.6, 10.642, 0.959], [7.625, 3.846, 2.064]], "Te": [[10.793, 7.725, 7.012], [14.49, 8.599, 9.022], [6.945, 1.611, 14.497], [9.644, 9.169, 0.069], [10.983, 12.406, 5.614], [1.423, 6.41, 1.023], [3.807, 12.552, 1.093], [1.469, 10.247, 10.662], [6.772, 8.79, 5.155], [7.943, 5.691, 14.819], [14.38, 12.575, 7.891], [4.919, 8.594, 14.822], [10.247, 3.309, 2.607], [6.683, 1.792, 4.051], [11.812, 14.631, 14.326], [12.538, 3.714, 11.465], [9.995, 2.894, 12.793], [4.062, 6.416, 11.306], [4.54, 4.333, 1.983], [11.981, 2.197, 5.91], [13.715, 1.585, 9.008], [13.695, 3.089, 0.111], [0.512, 13.51, 11.124], [13.096, 6.339, 2.607], [9.995, 3.761, 8.756], [13.042, 5.581, 5.607], [13.937, 9.603, 5.254], [8.953, 12.886, 1.501], [9.006, 9.678, 7.961], [12.63, 12.149, 2.202], [7.569, 12.839, 5.03], [0.965, 4.976, 10.768], [2.564, 10.563, 4.381], [3.095, 12.349, 12.077], [11.378, 9.331, 11.118], [1.323, 7.893, 13.532], [10.301, 9.116, 3.624], [5.419, 0.273, 11.546], [2.629, 1.173, 4.079], [0.617, 12.416, 1.511], [13.89, 0.983, 1.931], [6.841, 6.02, 8.332], [7.254, 11.99, 10.357], [8.958, 13.498, 8.709], [6.278, 7.812, 10.342], [9.712, 0.665, 10.904], [4.853, 7.093, 6.476], [6.889, 2.23, 10.017], [1.526, 3.75, 0.129], [4.919, 0.594, 7.464], [1.937, 6.881, 4.838], [13.198, 10.641, 12.737], [8.218, 2.944, 6.671], [1.434, 3.491, 6.864], [12.173, 14.312, 11.626], [4.647, 1.284, 1.467], [4.609, 7.194, 2.484], [2.844, 9.755, 8.211], [5.353, 10.389, 12.413], [4.974, 11.417, 7.702], [12.418, 6.9, 14.548], [2.604, 0.671, 14.283]]}}, "run_times": ["melt and quench on a learned NEP in LAMMPS, and an anneal on PET-MAD-S 1.6, 6 runs (100 atoms): 661 to 694 s each on 4 vCPUs (Intel Xeon).", "r²SCAN+rVV10 relaxation in VASP, 6 runs (100 atoms): 1,361 to 3,893 s each on 16 vCPUs (AMD EPYC, Intel Xeon).", "r²SCAN response to a field in VASP, with no result, 3 runs: 74 to 11,698 s each on 16 vCPUs (AMD EPYC, Intel Xeon).", "r²SCAN+rVV10 elastic constants in VASP, 5 runs (100 atoms): 885 to 1,759 s each on 16 vCPUs (AMD EPYC, Intel Xeon).", "HSE06 levels in VASP, 4 runs (100 atoms): 166 to 218 s each on 16 vCPUs (AMD EPYC, Intel Xeon).", "r²SCAN optical spectrum in VASP, 4 runs (100 atoms): 454 to 770 s each on 16 vCPUs (AMD EPYC, Intel Xeon).", "r²SCAN response to a field in VASP (100 atoms): 4,626 s on 16 vCPUs (AMD EPYC).", "r²SCAN+rVV10 force constants in VASP (100 atoms): 753 s on 16 vCPUs (Intel Xeon).", "r²SCAN+rVV10 elastic constants in VASP, with no result: 1,554 s on 16 vCPUs (Intel Xeon)."]}